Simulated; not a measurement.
{"formula": "SrInSn", "space_group": "P-6m2", "property": "electric field gradients and quadrupole couplings", "method": {"name": "r²SCAN", "program": "dft", "known_error": "In our tests on 74 crystals, 83 quadrupole couplings of various elements lay typically 10% from the measured ones, and within 25% four times in five, though small ones can be far off."}, "notes": ["The gradients are for atoms at rest. Vzz is the tensor's principal value of largest size. A coupling is the size of eQVzz/h, for the isotope's tabulated quadrupole moment Q (Stone, IAEA, INDC(NDS)-0833, 2021).", "Spin–orbit coupling is left out, which can move the gradients at and beside In and Sn. In our tests it moved some heavy elements' by next to nothing, and Bi's in Bi₂Se₃ by over half."], "caution": "Some of these results are doubtful; see the notes after them.", "values": {"sites": {"Sr": {"Vzz_1e21_V_per_m2": 1.69, "asymmetry": 0.0, "isotope": "87Sr", "quadrupole_coupling_size_MHz": 12.5, "highest_NQR_line_MHz": 2.08}, "In": {"Vzz_1e21_V_per_m2": -1.37, "asymmetry": 0.0, "Vzz_axis": "along c", "isotope": "115In", "quadrupole_coupling_size_MHz": 25.6, "highest_NQR_line_MHz": 4.27}, "Sn": {"Vzz_1e21_V_per_m2": -12.1, "asymmetry": 0.0}}}, "structure": {"cell": {"a": 4.826, "c": 4.788}, "sites": [["Sr", "1a", 0, 0, 0], ["In", "1d", "1/3", "2/3", 0.5], ["Sn", "1f", "2/3", "1/3", 0.5]], "relaxed_in": "r²SCAN", "starting_structure": "a guess, made by putting other elements into a known structure and scaling its cell"}, "ground_state": {"method": "r²SCAN", "program": "dft", "energy_above_hull_meV_per_atom": 97, "magnetic_order": "none"}, "notes_on_the_results": {"notes": ["At In, a coarser mesh of k-points changes the gradient by 13%.", "By Löwdin's projections, In's p orbital along the axis of Vzz holds 0.87 electrons, and the two across it 0.70 each on average. These counts move charge from anions to cations, so they compare only between sites with like neighbours, and to about 0.03 electron. In our tests an imbalance of under 0.2 electron followed the gradient poorly.", "At Sr and Sn, a coarser mesh of k-points may change the gradient by up to a quarter, or by 0.04 × 10²¹ V/m² where it is small.", "The remaining notes are on the crystal's structure and ground state.", "The crystal lies 97 meV per atom above another structure of this formula, one built by analogy with a form of SrGaSn, in space group P6_3/mmc."]}, "run_times": {"this_property": ["r²SCAN single point with electric field gradients (3 atoms, 23×23×23 k-mesh): 17 s on 16 vCPUs (Intel Xeon).", "r²SCAN single point with electric field gradients (3 atoms, 17×17×17 k-mesh): 50 s on 4 vCPUs (Intel Xeon).", "r²SCAN single point (3 atoms, 14×14×14 k-mesh): 33 s on 4 vCPUs (Intel Xeon).", "Together these used 10 vCPU-minutes."]}}